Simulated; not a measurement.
{"series": "Rh(CH2CHCH2)(CO)* → Rh(CO)* + CH2CHCH2*, on the clean faces of conductors", "what_changes": "the face", "about": "These values are gathered from the members' own records, and the series may have further members that aren't given here. A pair of members is compared in the methods that have both. The methods disagree on it if two put it in opposite orders, each by more than any stated margin, and it's otherwise too close to tell if one is within that margin. Signs are counted likewise. A percentage is null where the mean size is within the margin. Agreement between methods doesn't show that they're right.", "quantities": [{"quantity": "the reaction's energy, in eV", "methods_and_checks": ["Plane-wave PAW DFT. rev-vdW-DF2 made the structures and vibrations, from starts that learned potentials proposed, and r²SCAN+rVV10, optB88-vdW and RPBE are single points on those structures. optB88-vdW is close kin to rev-vdW-DF2, so their agreement shows little, and RPBE has no dispersion, so it binds large fragments too weakly. A star marks what is adsorbed. Each fragment is alone in its cell on a clean face, where a film that grows is crowded and rough. Energies are electronic, with no zero-point energy unless they say so. Against 9 binding energies of H, O and small molecules on Ru, Rh and Ir, derived from measurements, the mean absolute error was 0.33 eV (29% of the mean size) in rev-vdW-DF2, 0.49 (43%) in r²SCAN+rVV10, 0.33 (29%) in optB88-vdW and 0.29 (25%) in RPBE. In rev-vdW-DF2, all of them were too strong. RPBE's error is mostly that of NH₃ and two alkanes, which it binds too weakly or not at all. In rev-vdW-DF2, 7 differences between them of over 0.2 eV (0.61 on average) were 25% off, and 100% had the right sign. So rev-vdW-DF2 missed our pass mark (0.2 eV and 25%, with differences under 50% off and 85% right in sign). Trends between faces are barely tested. No measured case had a halogen, a precursor or a large ligand, or was on Mo or a compound. In all 26 whole reactions that were checked against tabulated enthalpies (of metal halides, carbonyls and RuO₄), all four methods put the way from the gaseous precursor to the film too far uphill, by a mean 1.6 to 1.9 eV a molecule (47% to 57% of the mean size). Their spread doesn't show this error, and how it's shared among the steps is unknown."], "members": [{"member": "MnP-type RhSi(011)", "rev-vdW-DF2": 0.32, "r²SCAN+rVV10": 0.36, "optB88-vdW": 0.31, "RPBE": 0.2}, {"member": "Rh(100)", "rev-vdW-DF2": 0.01, "r²SCAN+rVV10": -0.01, "optB88-vdW": 0.01, "RPBE": 0.01}, {"member": "Rh(111)", "rev-vdW-DF2": 0.1, "r²SCAN+rVV10": 0.05, "optB88-vdW": 0.12, "RPBE": 0.37}, {"member": "Rh(211)", "rev-vdW-DF2": -0.14, "r²SCAN+rVV10": -0.09, "optB88-vdW": -0.15, "RPBE": -0.29}, {"member": "RhAl(110)", "rev-vdW-DF2": 0.48, "r²SCAN+rVV10": 0.51, "optB88-vdW": 0.47, "RPBE": 0.53}], "agreement": {"margin": 0.05, "all methods but RPBE": {"on_each_member's_sign": {"agree": 3, "disagree": 0, "too_close_to_tell": 2}, "on_each_pair's_order": {"agree": 10, "disagree": 0}}, "all methods": {"on_each_member's_sign": {"agree": 3, "disagree": 0, "too_close_to_tell": 2}, "on_each_pair's_order": {"agree": 9, "disagree": 1}}, "r²SCAN+rVV10 against rev-vdW-DF2": {"on_each_member's_sign": {"agree": 3, "disagree": 0, "too_close_to_tell": 2}, "on_each_pair's_order": {"agree": 10, "disagree": 0}, "mean_difference": 0.01, "mean_absolute_difference_as_percent_of_the_mean_size": 18.1, "mean_absolute_difference_in_changes_between_members_as_percent_of_their_mean_size": 16.8}, "optB88-vdW against rev-vdW-DF2": {"on_each_member's_sign": {"agree": 4, "disagree": 0, "too_close_to_tell": 1}, "on_each_pair's_order": {"agree": 10, "disagree": 0}, "mean_difference": -0.002, "mean_absolute_difference_as_percent_of_the_mean_size": 4.8, "mean_absolute_difference_in_changes_between_members_as_percent_of_their_mean_size": 4.5}, "RPBE against rev-vdW-DF2": {"on_each_member's_sign": {"agree": 4, "disagree": 0, "too_close_to_tell": 1}, "on_each_pair's_order": {"agree": 9, "disagree": 1}, "mean_difference": 0.01, "mean_absolute_difference_as_percent_of_the_mean_size": 56.2, "mean_absolute_difference_in_changes_between_members_as_percent_of_their_mean_size": 65.2}}}, {"quantity": "the barrier, as the rise from the reactants to the highest of them, the top and the products, in eV", "methods_and_checks": ["Plane-wave PAW DFT. rev-vdW-DF2 made the structures and vibrations, from starts that learned potentials proposed, and r²SCAN+rVV10, optB88-vdW and RPBE are single points on those structures. optB88-vdW is close kin to rev-vdW-DF2, so their agreement shows little, and RPBE has no dispersion, so it binds large fragments too weakly. A star marks what is adsorbed. Each fragment is alone in its cell on a clean face, where a film that grows is crowded and rough. Energies are electronic, with no zero-point energy unless they say so. Against 15 barriers of small molecules on Ru, Rh, Ir and NiAl, derived from measurements (three are those of functionals that match molecular beams, one of them RPBE), the mean absolute error was 0.41 eV (46% of the mean size) in rev-vdW-DF2, 0.50 (55%) in r²SCAN+rVV10, 0.35 (39%) in optB88-vdW and 0.16 (18%) in RPBE. On average rev-vdW-DF2 put the 7 from the gas 0.56 eV (77%) too low, the 5 splittings on the surface 0.29 eV (31%) too low and the 3 recombinations 0.28 eV (22%) too high. In rev-vdW-DF2, 29 differences between them of over 0.2 eV (0.87 on average) were 58% off, and 86% had the right sign. So rev-vdW-DF2 missed our pass mark (0.2 eV and 25%, with differences under 50% off and 85% right in sign). RPBE met it. Trends between faces are barely tested. No measured case had a halogen, a precursor or a large ligand, or was on Mo or a silicide. In all 26 whole reactions that were checked against tabulated enthalpies (of metal halides, carbonyls and RuO₄), all four methods put the way from the gaseous precursor to the film too far uphill, by a mean 1.6 to 1.9 eV a molecule (47% to 57% of the mean size). Their spread doesn't show this error, and how it's shared among the steps is unknown."], "members": [{"member": "MnP-type RhSi(011)", "note": "On the lowest proposed path DFT couldn't converge this step's saddle, so the barrier is only an estimate, which may be too high or too low.", "rev-vdW-DF2": 0.48, "r²SCAN+rVV10": 0.55, "optB88-vdW": 0.44, "RPBE": 0.36}, {"member": "Rh(100)", "rev-vdW-DF2": 0.21, "r²SCAN+rVV10": 0.23, "optB88-vdW": 0.19, "RPBE": 0.2}, {"member": "Rh(111)", "note": "The reactants are still whole on both sides of this saddle, so it only changes how they're bound.", "rev-vdW-DF2": 0.22, "r²SCAN+rVV10": 0.16, "optB88-vdW": 0.28, "RPBE": 0.59}, {"member": "Rh(211)", "note": "On the lowest proposed path DFT found no saddle, and its products relaxed straight back to the reactants. The path may rise further, so the barrier is a lower bound for it.", "rev-vdW-DF2": 0.04, "r²SCAN+rVV10": 0.06, "optB88-vdW": 0.0, "RPBE": 0.0}, {"member": "RhAl(110)", "rev-vdW-DF2": 1.0, "r²SCAN+rVV10": 0.99, "optB88-vdW": 1.06, "RPBE": 1.29}], "agreement": {"margin": 0.05, "all methods but RPBE": {"on_each_member's_sign": {"agree": 4, "disagree": 0, "too_close_to_tell": 1}, "on_each_pair's_order": {"agree": 9, "disagree": 1}}, "all methods": {"on_each_member's_sign": {"agree": 4, "disagree": 0, "too_close_to_tell": 1}, "on_each_pair's_order": {"agree": 8, "disagree": 2}}, "r²SCAN+rVV10 against rev-vdW-DF2": {"on_each_member's_sign": {"agree": 4, "disagree": 0, "too_close_to_tell": 1}, "on_each_pair's_order": {"agree": 9, "disagree": 0, "too_close_to_tell": 1}, "mean_difference": 0.008, "mean_absolute_difference_as_percent_of_the_mean_size": 9.2, "mean_absolute_difference_in_changes_between_members_as_percent_of_their_mean_size": 13.2}, "optB88-vdW against rev-vdW-DF2": {"on_each_member's_sign": {"agree": 4, "disagree": 0, "too_close_to_tell": 1}, "on_each_pair's_order": {"agree": 9, "disagree": 0, "too_close_to_tell": 1}, "mean_difference": 0.004, "mean_absolute_difference_as_percent_of_the_mean_size": 11.3, "mean_absolute_difference_in_changes_between_members_as_percent_of_their_mean_size": 13.7}, "RPBE against rev-vdW-DF2": {"on_each_member's_sign": {"agree": 4, "disagree": 0, "too_close_to_tell": 1}, "on_each_pair's_order": {"agree": 8, "disagree": 1, "too_close_to_tell": 1}, "mean_difference": 0.098, "mean_absolute_difference_as_percent_of_the_mean_size": 42.6, "mean_absolute_difference_in_changes_between_members_as_percent_of_their_mean_size": 59.8}}}]}